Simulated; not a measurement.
{"material": "amorphous SiO₂/largely crystalline HfO₂ with an oxide layer of 50% Ge and 50% Nb", "family": "dipole layers between amorphous silica and largely crystalline hafnia", "design": {"dopant": "Nb", "codopant": "Ge", "share": 50}, "added_cations_1e14_per_cm2": {"Ge": 3.63, "Nb": 3.63}, "method": "Learned potentials made this structure. NEP89 quenched the two films, and PET-MAD relaxed them, and then, with every mass set to 25 u, melted the middle of the stack at 5000 K, held it at 3200 K for 4.5 ps, cooled it to 1400 K in 9 ps and then to 100 K, and relaxed it. r²SCAN at 500 eV (PAW, Γ point, dipole correction) then relaxed it for up to 12 steps, towards 0.12 eV/Å. Atoms tagged 0 stayed where the potentials put them, and those tagged 2 moved as one body. The undoped stacks' and crystalline oxides' values were calculated beforehand in the DFT code, with the same PAW files. A threshold shift is the vacuum step of a blank, which is the same stack with a layer of HfO₂, less this stack's.", "check_against_measurements": "This method missed its check: for six elements, differences between mean shifts were 0.32 V off, where 0.25 was allowed and predicting no change gives 0.44. That supports a large change's direction, and not its size. The other quantities are unchecked. No measured shift was compared for Ge. No measured shift was compared for Nb.", "limits": "There is no silicon channel, gate metal or fixed charge, and the layer was put at the interface by hand. The potentials have no explicit long-range electrostatics. PET-MAD's energies favour large dipoles more than r²SCAN's do, so it probably exaggerates differences between layers. The slab's free faces can set its gap. The melt's height is fixed by an assumed volume for each oxide, which the added thickness mostly repeats.", "note": "This is one small glass. Its step scatters from glass to glass by 0.6 to 1.2 V, depending on the layer, so only the mean of many is a prediction. A state's shares are as the DFT code divides it among the atoms, and another division would give other shares.", "zero_of_the_shifts": "The blank only adds HfO₂ to HfO₂, which should shift nothing, yet its vacuum step lies 0.26 ± 0.05 V from that of the stack with no layer, for an unknown cause. So the zero of these shifts is unsure by about that much, and those from the blank were mostly more negative than the measured ones. This layer's mean shift is negative from the blank and positive from the stack with no layer, so the calculation doesn't show which way it moves a threshold.", "threshold_shift_of_all_cells_V": {"mean": -0.135, "standard_error": 0.064, "cells": 125, "mean_from_the_stack_with_no_layer": 0.124}, "r2SCAN": {"vacuum_step_hafnia_less_silica_eV": -2.116, "slab_gap_eV": 3.381, "highest_filled_state_shares": {"Si": 0.03, "O": 0.96, "Hf": 0.01, "Nb": 0.0, "Ge": 0.0}, "lowest_empty_state_shares": {"Si": 0.01, "O": 0.33, "Hf": 0.01, "Nb": 0.62, "Ge": 0.03}, "threshold_shift_V": 0.637, "largest_force_left_eV_per_angstrom": 0.192, "dopants": {"Ge": {"effective_coordination_number": 3.91, "oxygen_bond_angstrom": 1.755, "share_of_its_oxygens_on_Si": 0.38, "share_of_its_oxygens_on_Hf": 0.15}, "Nb": {"effective_coordination_number": 4.31, "oxygen_bond_angstrom": 1.916, "share_of_its_oxygens_on_Si": 0.24, "share_of_its_oxygens_on_Hf": 0.41}}, "Si_O_Si_bridges": 41, "oxygens_on_one_Si": 14, "O_O_bonds": 0}, "structure_from_the_learned_potentials": {"cell_angstrom": [10.5, 10.5, 30.0], "elements": "Si O Si O O O O O O Si O O Si O O O Si O O O Si O O O Si O O O O O Si O Si Si Si Si Si Si O O O O O Si Si O O O Si O O Si O Si Si O O Si O Si O O O O Si O O O O O Si O O Hf O O O O O O O O Hf Hf O Hf O O Hf O O O O O O O O O Hf Hf Hf Hf Hf Hf Hf O Hf O O O O O Hf Hf Hf Hf O O O Hf O O O Hf O O O Hf O O O O O Hf Hf O O O O Hf O Hf O O Nb Ge Ge O Nb O Ge O O O O O O O Nb O O O O Ge O O Nb O O O", "tags": "00101001100001000111111100000101000011100011011011010110011001000110111021122122111211212121211222121211122111121121221122221122221212211212122111111111111111111111111111", "positions_angstrom": [[4.132, 8.754, 6.138], [2.688, 8.373, 5.436], [9.849, 8.917, 12.4], [7.721, 10.191, 6.499], [5.918, 9.343, 10.795], [3.812, 10.216, 6.746], [1.936, 1.716, 6.256], [3.987, 2.969, 10.386], [2.413, 6.363, 12.525], [5.612, 3.394, 6.85], [0.353, 2.418, 8.346], [10.269, 0.332, 6.852], [8.254, 7.881, 8.673], [9.141, 2.788, 10.52], [8.756, 3.938, 8.108], [3.432, 5.638, 8.556], [9.342, 2.672, 8.94], [1.736, 1.671, 10.925], [0.113, 5.024, 12.229], [6.482, 2.983, 10.954], [4.254, 9.171, 10.82], [5.596, 5.304, 10.171], [8.304, 3.288, 12.922], [1.427, 6.264, 10.16], [0.407, 1.832, 6.808], [3.043, 1.366, 8.526], [9.001, 9.326, 8.656], [4.945, 4.82, 6.426], [0.233, 7.231, 5.757], [10.473, 7.56, 11.833], [9.237, 6.753, 6.196], [3.576, 8.023, 9.833], [8.638, 3.799, 6.481], [2.546, 6.866, 9.181], [3.883, 5.871, 7.001], [1.753, 7.31, 6.283], [1.018, 6.314, 11.743], [7.599, 0.6, 16.096], [3.827, 0.206, 10.582], [9.83, 2.774, 5.98], [2.514, 5.866, 6.106], [5.71, 3.415, 8.454], [0.218, 10.146, 11.799], [1.055, 0.976, 12.223], [7.04, 8.724, 6.28], [6.988, 1.604, 17.15], [7.952, 10.404, 19.068], [8.46, 1.379, 8.462], [5.404, 3.698, 10.0], [7.665, 0.888, 11.684], [4.424, 7.41, 7.026], [6.936, 9.954, 11.924], [5.634, 8.903, 5.476], [6.699, 6.253, 10.929], [7.885, 2.472, 11.53], [9.16, 6.843, 7.819], [8.917, 5.226, 5.768], [3.152, 1.586, 10.114], [7.577, 7.322, 10.031], [3.354, 1.25, 6.957], [6.888, 8.104, 7.802], [0.092, 3.491, 15.322], [7.098, 3.296, 6.184], [4.581, 2.198, 6.446], [8.854, 0.055, 7.612], [8.328, 6.094, 13.778], [6.528, 9.971, 15.674], [1.863, 7.658, 7.903], [7.944, 5.273, 11.25], [3.733, 8.756, 12.275], [5.277, 9.872, 14.644], [8.114, 7.74, 5.533], [9.276, 1.554, 24.51], [4.122, 7.106, 13.246], [0.167, 5.294, 20.317], [6.467, 1.552, 24.56], [9.277, 5.056, 24.507], [8.441, 6.405, 18.713], [1.537, 3.303, 22.748], [4.032, 8.553, 24.511], [6.039, 6.652, 15.608], [2.697, 3.221, 14.784], [2.025, 1.515, 18.967], [0.071, 10.301, 24.136], [2.922, 4.898, 20.875], [4.368, 3.257, 20.446], [4.027, 1.559, 24.506], [8.57, 1.635, 20.826], [7.904, 1.554, 23.037], [5.556, 1.322, 20.364], [4.068, 6.802, 22.551], [0.634, 2.976, 19.376], [9.283, 8.555, 24.51], [3.487, 5.96, 14.953], [6.002, 10.124, 13.228], [4.024, 5.056, 24.511], [6.466, 5.052, 24.561], [4.062, 3.31, 22.551], [7.148, 1.733, 19.115], [5.321, 6.803, 24.137], [6.762, 5.044, 19.171], [2.656, 5.054, 23.035], [1.808, 4.856, 19.085], [9.36, 6.862, 20.494], [4.189, 6.816, 20.399], [6.787, 3.304, 22.747], [0.074, 6.803, 24.132], [8.243, 8.501, 20.983], [0.411, 5.285, 17.448], [8.102, 5.1, 20.916], [2.975, 1.579, 20.873], [9.313, 3.302, 22.553], [9.546, 3.516, 20.458], [1.871, 8.729, 18.899], [7.904, 5.054, 23.036], [4.401, 10.13, 20.514], [9.316, 10.302, 22.553], [1.217, 5.054, 24.558], [5.225, 6.181, 18.304], [9.35, 10.113, 20.323], [1.217, 1.552, 24.564], [6.473, 8.555, 24.562], [6.79, 10.302, 22.744], [5.316, 3.304, 24.134], [5.446, 5.172, 20.686], [0.053, 8.268, 19.797], [6.792, 6.805, 22.75], [5.324, 10.302, 24.135], [1.54, 10.304, 22.748], [4.067, 10.3, 22.554], [2.454, 6.801, 19.266], [9.317, 6.805, 22.55], [0.626, 0.122, 19.39], [2.659, 8.554, 23.037], [2.653, 1.554, 23.037], [5.336, 8.423, 20.25], [3.44, 8.09, 17.303], [1.543, 6.805, 22.742], [0.903, 8.746, 17.039], [0.067, 3.302, 24.137], [8.276, 3.497, 18.944], [7.909, 8.554, 23.038], [1.224, 8.552, 24.56], [2.84, 8.648, 20.906], [1.658, 4.846, 15.595], [9.342, 5.956, 17.265], [8.918, 4.926, 12.614], [2.827, 5.274, 17.171], [10.229, 9.379, 15.817], [10.47, 1.97, 12.925], [7.683, 6.311, 15.349], [9.004, 7.356, 16.16], [2.168, 0.705, 13.374], [3.124, 3.29, 18.886], [5.83, 6.783, 12.208], [2.247, 1.464, 16.956], [4.488, 8.471, 14.767], [3.236, 10.283, 18.885], [4.261, 6.671, 16.627], [8.337, 1.412, 14.872], [8.082, 4.987, 16.483], [10.052, 8.876, 14.027], [0.828, 6.156, 14.874], [9.942, 2.058, 14.588], [4.304, 0.635, 15.05], [0.444, 0.658, 15.322], [2.612, 1.427, 15.122], [8.824, 10.155, 16.685], [8.249, 9.001, 12.145], [5.777, 3.355, 18.948]]}, "structure_after_r2SCAN": {"cell_angstrom": [10.5, 10.5, 30.0], "elements": "Si O Si O O O O O O Si O O Si O O O Si O O O Si O O O Si O O O O O Si O Si Si Si Si Si Si O O O O O Si Si O O O Si O O Si O Si Si O O Si O Si O O O O Si O O O O O Si O O Hf O O O O O O O O Hf Hf O Hf O O Hf O O O O O O O O O Hf Hf Hf Hf Hf Hf Hf O Hf O O O O O Hf Hf Hf Hf O O O Hf O O O Hf O O O Hf O O O O O Hf Hf O O O O Hf O Hf O O Nb Ge Ge O Nb O Ge O O O O O O O Nb O O O O Ge O O Nb O O O", "tags": "00101001100001000111111100000101000011100011011011010110011001000110111021122122111211212121211222121211122111121121221122221122221212211212122111111111111111111111111111", "positions_angstrom": [[4.132, 8.754, 6.138], [2.688, 8.373, 5.436], [10.115, 8.764, 12.57], [7.721, 10.191, 6.499], [6.075, 9.246, 10.843], [3.812, 10.216, 6.746], [1.936, 1.716, 6.256], [4.089, 2.869, 10.429], [2.669, 6.201, 12.573], [5.612, 3.394, 6.85], [0.353, 2.418, 8.346], [10.269, 0.332, 6.852], [8.254, 7.881, 8.673], [9.244, 2.744, 10.528], [8.756, 3.938, 8.108], [3.432, 5.638, 8.556], [9.342, 2.672, 8.94], [1.858, 1.542, 10.986], [0.364, 4.802, 12.219], [6.601, 2.83, 10.906], [4.394, 9.091, 10.854], [5.74, 5.188, 10.275], [8.403, 3.14, 12.895], [1.508, 6.229, 10.218], [0.407, 1.832, 6.808], [3.043, 1.366, 8.526], [9.001, 9.326, 8.656], [4.945, 4.82, 6.426], [0.233, 7.231, 5.757], [10.7, 7.366, 12.071], [9.237, 6.753, 6.196], [3.611, 7.986, 9.884], [8.638, 3.799, 6.481], [2.546, 6.866, 9.181], [3.883, 5.871, 7.001], [1.753, 7.31, 6.283], [1.242, 6.146, 11.827], [8.142, 0.315, 16.302], [3.964, 0.119, 10.553], [9.83, 2.774, 5.98], [2.514, 5.866, 6.106], [5.71, 3.415, 8.454], [0.604, 9.937, 12.026], [1.319, 0.868, 12.355], [7.04, 8.724, 6.28], [7.534, 1.168, 17.483], [9.029, 10.253, 19.227], [8.46, 1.379, 8.462], [5.497, 3.599, 10.024], [7.854, 0.748, 11.614], [4.424, 7.41, 7.026], [7.184, 9.804, 11.923], [5.634, 8.903, 5.476], [6.885, 6.14, 10.96], [7.998, 2.34, 11.514], [9.16, 6.843, 7.819], [8.917, 5.226, 5.768], [3.246, 1.498, 10.119], [7.641, 7.252, 10.024], [3.354, 1.25, 6.957], [6.888, 8.104, 7.802], [1.218, 2.827, 15.499], [7.098, 3.296, 6.184], [4.581, 2.198, 6.446], [8.854, 0.055, 7.612], [8.749, 5.811, 13.879], [7.027, 9.833, 15.702], [1.863, 7.658, 7.903], [8.185, 5.244, 11.281], [3.977, 8.664, 12.357], [5.744, 9.65, 14.728], [8.114, 7.74, 5.533], [10.28, 1.352, 24.708], [4.391, 6.988, 13.276], [1.08, 5.09, 20.495], [7.47, 1.349, 24.758], [10.28, 4.854, 24.706], [9.356, 6.14, 18.853], [2.54, 3.101, 22.947], [5.036, 8.35, 24.709], [6.831, 6.45, 15.962], [3.674, 3.089, 14.987], [2.943, 1.31, 19.126], [1.075, 10.099, 24.335], [3.867, 4.694, 21.059], [5.29, 3.046, 20.641], [5.031, 1.357, 24.704], [9.5, 1.434, 21.063], [8.908, 1.351, 23.235], [6.499, 1.102, 20.585], [5.072, 6.6, 22.749], [1.571, 2.76, 19.626], [10.286, 8.352, 24.709], [4.093, 5.8, 15.099], [6.344, 9.983, 13.281], [5.028, 4.854, 24.71], [7.47, 4.85, 24.76], [5.065, 3.108, 22.749], [8.067, 1.5, 19.343], [6.325, 6.601, 24.335], [7.622, 4.858, 19.375], [3.659, 4.852, 23.233], [2.722, 4.644, 19.301], [10.268, 6.649, 20.665], [5.099, 6.642, 20.548], [7.791, 3.101, 22.946], [1.077, 6.601, 24.331], [9.191, 8.3, 21.176], [1.268, 4.939, 17.602], [9.034, 4.894, 21.104], [3.932, 1.367, 21.066], [10.317, 3.1, 22.752], [10.453, 3.307, 20.639], [2.727, 8.529, 19.002], [8.907, 4.851, 23.235], [5.297, 9.924, 20.679], [10.32, 10.099, 22.751], [2.221, 4.852, 24.756], [6.017, 5.986, 18.54], [10.334, 9.901, 20.543], [2.22, 1.35, 24.762], [7.477, 8.352, 24.761], [7.794, 10.1, 22.943], [6.32, 3.101, 24.333], [6.378, 4.996, 20.904], [0.979, 8.047, 20.009], [7.796, 6.602, 22.948], [6.328, 10.099, 24.333], [2.544, 10.101, 22.947], [5.07, 10.098, 22.752], [3.316, 6.608, 19.462], [10.32, 6.602, 22.749], [1.589, -0.109, 19.603], [3.663, 8.352, 23.235], [3.656, 1.352, 23.236], [6.264, 8.241, 20.405], [4.242, 7.899, 17.444], [2.546, 6.603, 22.941], [1.543, 8.456, 17.249], [1.071, 3.1, 24.335], [9.19, 3.262, 19.117], [8.912, 8.351, 23.236], [2.227, 8.35, 24.758], [3.795, 8.442, 21.096], [2.521, 4.567, 15.776], [10.193, 5.602, 17.398], [9.162, 4.703, 12.578], [3.703, 5.064, 17.361], [10.775, 8.978, 16.005], [10.636, 1.716, 13.12], [8.414, 5.988, 15.531], [9.803, 6.989, 16.277], [2.507, 0.852, 13.469], [4.054, 3.079, 19.071], [6.072, 6.676, 12.273], [2.9, 1.308, 17.128], [5.103, 8.168, 14.833], [4.136, 10.077, 19.038], [5.025, 6.456, 16.779], [8.933, 1.337, 15.291], [8.918, 4.647, 16.609], [10.241, 8.723, 14.207], [1.423, 5.637, 14.995], [10.588, 1.654, 14.862], [4.639, 0.279, 15.142], [1.03, 0.22, 15.516], [3.11, 1.362, 15.26], [9.318, 9.743, 16.774], [8.543, 8.899, 12.161], [6.701, 3.159, 19.172]]}, "run_times": ["melt and quench of 2 cells with the learned potential PET-MAD, 64 runs (170 atoms): 2,487 to 5,472 s each on 4 vCPUs (AMD EPYC, Intel Xeon).", "r²SCAN relaxation, 128 runs (170 atoms): 121 to 1,749 s each on 16 vCPUs (AMD EPYC, Intel Xeon).", "HSE06 single point, 4 runs (170 atoms): 461 to 986 s each on 16 vCPUs (AMD EPYC, Intel Xeon)."]}